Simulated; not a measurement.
{"formula": "FeZrTaO6", "space_group": "P4_2nm", "property": "electric field gradients and quadrupole couplings", "method": {"name": "r²SCAN+U (U = 2.5 eV on Fe)", "program": "dft", "known_error": "In our tests on 74 crystals, none a known magnet or with a U, 83 quadrupole couplings lay typically 10% from the measured ones, but small ones can be far off, and in four salts with nearly degenerate d orbitals Fe's Mössbauer splittings were mostly 1.6 to 3 times too large."}, "notes": ["The gradients are for atoms at rest. Vzz is the tensor's principal value of largest size. A coupling is the size of eQVzz/h, for the isotope's tabulated quadrupole moment Q (Stone, IAEA, INDC(NDS)-0833, 2021). A site's number counts its element's sites in the structure's order.", "Spin–orbit coupling is left out, which can move the gradients at and beside Ta. In our tests it moved some heavy elements' by next to nothing, and Bi's in Bi₂Se₃ by over half.", "The gradients are those of the magnetic state, whose order, uneven filling of the orbitals or slight distortion can give a site a gradient or an asymmetry that the structure's symmetry forbids. Where it makes a site's atoms differ, the largest is given. An NQR line leaves out the hyperfine field of that order, which would split it.", "The remaining notes are on the crystal's structure and ground state.", "In our tests on oxides, the gap in r²SCAN with a U missed measured ones by 0.5 eV on average, and was about as often too wide as too narrow.", "r²SCAN+U can choose the wrong magnetic order, or give one to a crystal that really has none."], "values": {"sites": {"Fe": {"Vzz_1e21_V_per_m2": -1.77, "asymmetry": 0.32}, "Zr": {"Vzz_1e21_V_per_m2": 6.96, "asymmetry": 0.22, "isotope": "91Zr", "quadrupole_coupling_size_MHz": 29.6, "highest_NQR_line_MHz": 8.81}, "Ta": {"Vzz_1e21_V_per_m2": -15.1, "asymmetry": 0.72, "isotope": "181Ta", "quadrupole_coupling_size_MHz": 1160, "highest_NQR_line_MHz": 235}, "O1": {"Vzz_1e21_V_per_m2": 2.57, "asymmetry": 0.73, "Vzz_axis": "towards a neighbouring Fe", "isotope": "17O", "quadrupole_coupling_size_MHz": 1.59, "highest_NQR_line_MHz": 0.44}, "O2": {"Vzz_1e21_V_per_m2": 3.67, "asymmetry": 0.74, "Vzz_axis": "at right angles to c (towards a neighbouring Fe)", "isotope": "17O", "quadrupole_coupling_size_MHz": 2.27, "highest_NQR_line_MHz": 0.628}, "O3": {"Vzz_1e21_V_per_m2": 3.59, "asymmetry": 0.72, "Vzz_axis": "at 35° to its shortest bond (to Ta)", "isotope": "17O", "quadrupole_coupling_size_MHz": 2.22, "highest_NQR_line_MHz": 0.616}}}, "structure": {"cell": {"a": 4.749, "c": 9.354}, "sites": [["Fe", "2a", 0, 0, 0], ["Zr", "2a", 0, 0, 0.3316], ["Ta", "2a", 0, 0, 0.666], ["O", "4c", 0.1894, 0.1894, 0.8307], ["O", "4c", 0.1964, 0.1964, 0.5092], ["O", "4c", 0.2026, 0.2026, 0.1631]], "relaxed_in": "r²SCAN+U (U = 2.5 eV on Fe)", "starting_structure": "a calculated one from the Alexandria database"}, "ground_state": {"method": "r²SCAN+U", "program": "dft", "energy_above_hull_meV_per_atom": 41, "magnetic_order": "antiferromagnetic"}, "notes_on_the_results": {"notes": ["By Löwdin's projections, O1's p orbital along the axis of Vzz holds 1.67 electrons, and the two across it 1.69 each on average; O2's p orbital along the axis of Vzz holds 1.64 electrons, and the two across it 1.70 each on average; O3's p orbital along the axis of Vzz holds 1.65 electrons, and the two across it 1.70 each on average. These counts move charge from anions to cations, so they compare only between sites with like neighbours, and to about 0.03 electron. In our tests an imbalance of under 0.2 electron followed the gradient poorly."]}, "run_times": {"this_property": ["r²SCAN+U single point with electric field gradients (36 atoms, 96 k-points, spin-polarised): 46 s on 16 vCPUs (AMD EPYC).", "r²SCAN+U single point (36 atoms, 96 k-points, spin-polarised): 64 s on 16 vCPUs (AMD EPYC).", "Together these used 29 vCPU-minutes."]}}